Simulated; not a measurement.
{"formula": "BiTa7O19", "space_group": "P6_322", "property": "piezoelectric response", "method": {"name": "r²SCAN, from the Berry phases and stresses of strained cells, the Born charges and the vibrations at Γ, at 0 K", "program": "dft", "known_error": "In our tests of r²SCAN on three crystals like wurtzite, d₃₃ was 2 to 20% from the measured one, and a soft crystal's coefficients, or those whose electrons' and atoms' parts largely cancel, can be much further off."}, "notes": ["The coefficients are the independent ones of one domain, in Voigt's notation, with x along a and y in the plane of a and b. e is for a held strain, and d for a free crystal. Both change sign in the inverted crystal.", "The values leave out spin–orbit coupling.", "The remaining notes are on the crystal's structure and ground state.", "With spin–orbit coupling a gap in r²SCAN is usually too narrow, so it needn't be nearer the real one than the gap without."], "caution": "The crystal's structure or ground state is in some doubt; see the notes after the results.", "structure": {"cell": {"a": 6.237, "c": 20.11}, "sites": [["Bi", "2c", "1/3", "2/3", 0.25], ["Ta", "2d", "1/3", "2/3", 0.75], ["Ta", "12i", 0.0026, 0.3597, 0.9059], ["O", "4f", "1/3", "2/3", 0.1125], ["O", "4f", "1/3", "2/3", 0.5907], ["O", "6g", 0.3968, 0, 0], ["O", "12i", 0.0024, 0.2459, 0.4036], ["O", "12i", 0.0478, 0.4302, 0.8065]], "relaxed_in": "r²SCAN", "starting_structure": "a calculated one from the Materials Project"}, "values": {"largest_longitudinal_e_C_per_m2": null, "largest_longitudinal_d_pC_per_N": null, "largest_shear_d_pC_per_N": null, "size_of_hydrostatic_d_pC_per_N": null, "largest_longitudinal_g_mV_m_per_N": null, "largest_thickness_coupling_k2_percent": null, "largest_shear_thickness_coupling_k2_percent": null, "largest_clamped_film_e31f_C_per_m2": null, "largest_harvesting_figure_GPa": null, "e_C_per_m2": null, "d_pC_per_N": null}, "ground_state": {"method": "r²SCAN", "program": "dft", "energy_above_hull_meV_per_atom": 9, "magnetic_order": "none"}, "notes_on_the_results": {"notes": ["No reliable coefficients were found. With the atoms free, the lowest eigenvalue of the elastic constants, which counts a shear's constant twice, is −39.4 GPa, and still −33.3 GPa with the vibrations and strains stiffened by their likely error, so in this method the structure is mechanically unstable. The lowest eigenvalue belongs to the strain ε₆, with x along a and y in the plane of a and b. What the strained cells gave in r²SCAN follows. Those numbers are for a cell that is held in this shape, and don't count as results. Elastic constants, with the atoms free and no field: C₁₁ = 242, C₁₂ = 282, C₁₃ = 104, C₃₃ = 395 and C₄₄ = 74.9 GPa. Piezoelectric stress coefficient, with x along a and y in the plane of a and b: e₁₄ = −0.28 C/m².", "The remaining notes are on the crystal's structure and ground state.", "The crystal lies 9 meV per atom above another structure of this formula, a measured one (COD 1561859) in space group P-6c2.", "The ground state's band edges weren't searched for again with spin–orbit coupling, so its gap with that may be too wide.", "Without spin–orbit coupling, a wide gap in r²SCAN of an oxide of Bi is typically within about 10% of the measured edge of absorption."]}, "run_times": {"this_property": ["r²SCAN DFPT Γ-point phonons, permittivity and Born charges with their ground state (54 atoms, 32 k-points, further k-points of its own for the field's response): 5.5 min on 16 vCPUs (Intel Xeon).", "r²SCAN single point with Berry-phase polarisation, 3 runs (54 atoms, 32 k-points): 66 to 72 s each on 4 vCPUs (Intel Xeon), summing to 3.5 min.", "r²SCAN single point with Berry-phase polarisation, 2 runs (54 atoms, 32 k-points): 36 to 71 s each on 16 vCPUs (Intel Xeon).", "Together these used 2.2 vCPU-hours."]}}